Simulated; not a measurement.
{"material": "amorphous Ge₄₀In₁₇Te₄₃", "family": "infrared chalcogenide glasses", "design": {"base": "Te", "second": "Ge", "second_percent": 40, "third": "In", "third_percent": 17, "fourth": null, "fourth_percent": 0}, "nominal_atomic_percent": {"Ge": 40.0, "In": 17.0, "Te": 43.0}, "method": "One cell of this glass, which learned potentials quenched from the melt and DFT then relaxed. One cell's values scatter about the glass's. The melts were cooled under a load, which was chosen to bring six trial glasses near their measured densities. So fast a quench leaves more disorder than a real glass has, and the composition may really crystallise or unmix. The cells were relaxed in r²SCAN+rVV10 at one k-point, without spin, first by VASP and then more tightly by our DFT code, which moved this cell's atoms by up to 0.29 Å. The density, the neighbours, the spectrum and HSE06's levels are our DFT code's, of the cells as it left them. The moduli, the formation energy and any dielectric constant are VASP's, of the cells as VASP had left them. A cell counts as relaxed if no force is over 0.15 eV/Å. A learned potential proposes how the ions follow a strain or a field, and directions in which it slides are pinned. That can leave one cell's modulus a fifth too high. The moduli are Voigt's averages, an upper bound. Neighbours are counted within 0.4 Å of the sum of their covalent radii but not across four-membered rings, and their means are over the atoms. The mean bond length averages each kind of bond's median. The formation energy is from the elements' crystals and molecules, whose runs had their own cutoff and k-meshes, with no correction. The electrons' responses are plain r²SCAN's. The spectrum is our DFT code's, of independent electrons on a 2×2×2 mesh, with the empty bands raised by HSE06's shift. Tauc's line is fitted where α is 100,000 to 400,000 per cm. The index is at 1550 nm, from that spectrum alone. The index leaves out the defects' absorption, below the Tauc gap or under 0.25 eV in r²SCAN. A nearly gapless cell's index can be a fifth from the others'. In plain r²SCAN this cell's gap is 0.49 eV at Γ, but 0.23 eV on the spectrum's mesh, so a gap at Γ overstates its band gap.", "check_against_measurements": {"summary": "Against measurements on chalcogenide films and glasses, this method's mean error, and its root-mean-square error in a change, were: density 3% low and 4% (32 cases, and 1 with no value); Young's modulus 14% low and 20% (32 cases); index 7% high and 11% (18 cases); dielectric constant κ 4% high and 24% (8 cases, and 2 with no value); Tauc gap 22% low and 29% (27 cases). Over amorphous materials of all sorts, they were 1% high and 2% for 50 bond lengths, and 1% high and 13% for 53 coordination numbers. Between like materials the Tauc gap did no better than predicting no change. There were too few cases to judge dielectric constant κ. No formation energy or thermal conductivity was compared. The check didn't have our DFT code's relaxation, spectra and levels, so the errors with those are untested.", "properties": {"density": {"bar": "met", "least_change_taken_as_resolved": "10%"}, "Young's modulus": {"bar": "missed, with an error in a change of 20%, against a bar of 13% and 44% for predicting no change", "least_change_taken_as_resolved": "22%"}, "refractive index": {"bar": "missed, with an error in a change of 11%, against a bar of 3.5% and 22% for predicting no change", "least_change_taken_as_resolved": "13%"}, "mean bond length": {"bar": "missed, with an error in a change of 2.7% among films, against a bar of 2% and 22% for predicting no change", "least_change_taken_as_resolved": "4%"}, "mean coordination number": {"bar": "missed, with an error in a change of 13% (15% among films), against a bar of 10% and 69% for predicting no change", "least_change_taken_as_resolved": "17%"}}, "failed": {"Tauc gap, between like materials": "an error in a change of 29%, against a bar of 9% and 24% for predicting no change"}}, "atoms_in_the_cell": {"Ge": 39, "In": 16, "Te": 42}, "density_g_per_cm3": 5.711, "youngs_modulus_gpa": null, "mean_coordination": 3.32, "mean_bond_length_angstrom": 2.74, "formation_energy_ev_per_atom": -0.025, "refractive_index": 4.741, "bulk_modulus_gpa": null, "shear_modulus_gpa": null, "hse06_gap_between_levels_at_gamma_ev": 0.696, "failures": ["It gave no response to a field. As VASP had left it, its gap in r²SCAN is under 0.25 eV on the spectrum's finer mesh, which is too narrow for a finite field, and its response is left out."], "structure_from_the_learned_potential": {"cubic_cell_side_angstrom": 14.149, "positions_angstrom": {"Ge": [[12.489, 7.754, 13.856], [7.775, 2.864, 3.575], [8.492, 9.326, 5.863], [0.063, 0.289, 7.14], [13.103, 9.066, 11.558], [5.949, 12.107, 8.486], [9.417, 12.182, 3.445], [9.886, 9.501, 8.201], [6.14, 9.678, 10.678], [1.685, 7.81, 4.325], [1.832, 7.557, 1.796], [7.818, 8.484, 9.255], [2.075, 3.966, 7.854], [7.637, 8.79, 3.412], [11.809, 8.384, 9.363], [3.97, 10.75, 9.734], [12.512, 12.213, 6.61], [8.556, 6.408, 10.28], [2.89, 3.005, 4.671], [7.34, 11.383, 14.054], [12.071, 12.391, 10.453], [10.988, 6.196, 10.081], [11.164, 6.158, 12.547], [8.35, 6.52, 2.622], [5.749, 4.448, 8.783], [8.68, 10.397, 1.809], [13.852, 6.443, 1.358], [3.13, 13.208, 4.994], [11.982, 2.398, 7.089], [3.527, 4.916, 12.152], [10.188, 3.641, 5.903], [12.848, 11.91, 0.571], [7.301, 4.364, 10.66], [9.215, 13.643, 7.63], [10.427, 14.022, 13.236], [10.765, 11.815, 8.403], [12.842, 9.736, 2.761], [1.098, 2.413, 6.24], [12.215, 0.672, 11.152]], "In": [[7.083, 5.313, 6.617], [1.712, 13.701, 11.461], [6.186, 1.008, 2.477], [12.749, 1.874, 3.23], [8.987, 2.661, 11.615], [13.547, 3.236, 12.237], [7.011, 6.867, 0.285], [3.315, 11.049, 2.054], [4.548, 10.882, 5.489], [2.823, 9.052, 11.672], [3.984, 2.455, 8.828], [0.738, 10.741, 7.202], [2.401, 13.632, 1.341], [2.701, 3.743, 2.154], [5.812, 0.046, 11.57], [0.649, 5.859, 9.004]], "Te": [[12.424, 4.236, 9.317], [2.494, 13.357, 7.543], [6.387, 8.139, 7.088], [10.961, 11.379, 12.684], [9.797, 6.124, 6.527], [7.813, 0.803, 13.46], [4.792, 1.195, 5.101], [9.052, 7.736, 12.499], [3.779, 6.092, 0.994], [3.582, 2.098, 11.548], [3.223, 9.313, 7.548], [7.914, 2.273, 6.134], [13.144, 7.193, 3.814], [7.662, 11.856, 10.564], [5.65, 9.228, 13.327], [6.112, 4.515, 12.99], [1.225, 10.47, 4.18], [0.301, 1.276, 9.645], [0.353, 11.254, 10.334], [10.264, 1.305, 9.455], [0.826, 14.125, 3.745], [13.435, 3.968, 5.269], [4.229, 6.308, 9.869], [10.982, 0.129, 5.563], [3.421, 5.199, 5.994], [11.047, 13.68, 1.715], [1.587, 9.639, 0.197], [6.206, 0.619, 8.81], [4.08, 1.718, 0.767], [0.118, 0.016, 13.795], [10.681, 3.794, 13.574], [0.683, 6.921, 11.648], [10.305, 3.662, 3.21], [4.916, 8.929, 3.432], [11.237, 10.535, 4.769], [7.334, 11.847, 6.07], [10.6, 8.492, 1.52], [3.918, 12.423, 12.63], [6.228, 12.342, 2.217], [0.007, 3.818, 1.236], [6.337, 5.076, 3.794], [13.558, 7.928, 7.466]]}}, "structure_relaxed_by_dft": {"cubic_cell_side_angstrom": 14.287, "positions_angstrom": {"Ge": [[12.672, 8.113, 13.837], [7.953, 2.788, 3.566], [8.439, 9.374, 5.981], [0.163, 0.399, 6.627], [13.038, 9.017, 11.244], [6.027, 12.074, 8.611], [9.467, 12.34, 3.545], [9.735, 9.52, 8.315], [6.111, 9.761, 10.782], [1.44, 7.835, 4.439], [1.854, 7.621, 1.902], [7.705, 8.41, 9.361], [2.209, 4.126, 7.931], [7.637, 8.871, 3.495], [11.783, 8.33, 9.124], [3.97, 10.884, 9.773], [12.33, 11.966, 6.718], [8.616, 6.404, 10.42], [3.192, 3.112, 4.75], [7.354, 11.475, 14.253], [12.057, 12.427, 10.543], [11.054, 6.218, 10.082], [11.383, 6.355, 12.563], [8.6, 6.649, 2.718], [5.968, 4.439, 9.053], [8.664, 10.54, 1.926], [14.092, 6.547, 1.053], [3.176, 13.25, 4.833], [12.261, 2.439, 7.188], [3.658, 5.111, 12.356], [10.351, 3.634, 5.991], [13.004, 12.039, 0.573], [7.462, 4.357, 10.975], [9.235, 13.784, 7.764], [10.612, 14.238, 13.516], [10.608, 11.802, 8.556], [12.769, 9.846, 2.614], [1.322, 2.58, 6.259], [12.429, 0.592, 11.151]], "In": [[7.047, 5.221, 6.703], [1.847, 0.001, 11.793], [6.223, 0.892, 2.638], [13.226, 2.393, 3.243], [9.213, 2.642, 11.823], [14.017, 3.243, 12.093], [7.23, 7.031, 0.341], [3.328, 11.324, 2.355], [4.508, 10.973, 5.66], [2.684, 9.441, 11.903], [4.029, 2.629, 9.092], [0.663, 10.943, 7.257], [2.273, 13.851, 1.477], [3.015, 3.886, 2.226], [5.905, 14.214, 11.72], [0.611, 6.02, 8.874]], "Te": [[12.62, 4.29, 9.342], [2.397, 13.385, 7.364], [6.35, 8.08, 7.154], [11.011, 11.599, 12.895], [9.752, 6.11, 6.534], [7.909, 0.789, 13.612], [4.91, 1.069, 5.244], [9.186, 7.85, 12.542], [3.921, 6.288, 1.05], [3.713, 2.255, 11.837], [3.088, 9.382, 7.696], [8.052, 2.274, 6.153], [13.139, 7.283, 3.522], [7.69, 11.93, 10.774], [5.713, 9.302, 13.442], [6.235, 4.633, 13.267], [1.076, 10.516, 4.273], [0.322, 0.765, 9.558], [0.146, 11.167, 10.4], [10.398, 1.342, 9.573], [0.325, 0.004, 3.768], [13.723, 4.191, 5.414], [4.442, 6.369, 10.01], [11.143, 14.233, 5.852], [3.765, 5.273, 6.129], [11.213, 13.721, 1.853], [1.739, 9.824, 0.446], [5.984, 0.511, 8.927], [4.17, 1.68, 0.9], [0.05, 0.191, 13.993], [11.142, 3.873, 13.512], [0.643, 7.055, 11.522], [10.553, 3.608, 3.302], [4.964, 8.908, 3.677], [11.166, 10.477, 4.749], [7.347, 11.903, 6.175], [10.563, 8.692, 1.384], [3.842, 12.591, 12.775], [6.194, 12.363, 2.309], [0.312, 3.876, 1.19], [6.548, 5.048, 3.722], [13.59, 7.985, 7.269]]}}, "structure_as_vasp_had_left_it": {"cubic_cell_side_angstrom": 14.298, "positions_angstrom": {"Ge": [[12.681, 8.119, 13.869], [7.947, 2.863, 3.578], [8.455, 9.427, 5.981], [0.173, 0.31, 6.597], [13.029, 9.041, 11.271], [6.017, 12.077, 8.588], [9.509, 12.385, 3.593], [9.738, 9.557, 8.328], [6.113, 9.773, 10.813], [1.45, 7.774, 4.46], [1.842, 7.609, 1.912], [7.706, 8.441, 9.374], [2.166, 4.106, 7.901], [7.667, 8.921, 3.489], [11.777, 8.353, 9.14], [3.969, 10.872, 9.82], [12.354, 12.019, 6.73], [8.612, 6.427, 10.432], [3.162, 3.09, 4.726], [7.379, 11.514, 14.251], [12.068, 12.468, 10.563], [11.052, 6.236, 10.097], [11.382, 6.375, 12.58], [8.622, 6.676, 2.742], [5.946, 4.451, 9.058], [8.705, 10.602, 1.924], [14.088, 6.532, 1.068], [3.178, 13.22, 4.842], [12.261, 2.458, 7.207], [3.643, 5.096, 12.372], [10.334, 3.641, 6.02], [13.057, 12.078, 0.601], [7.452, 4.375, 10.975], [9.239, 13.814, 7.745], [10.664, 0.008, 13.532], [10.62, 11.842, 8.566], [12.813, 9.853, 2.639], [1.293, 2.532, 6.234], [12.438, 0.63, 11.147]], "In": [[7.029, 5.254, 6.708], [1.824, 14.244, 11.724], [6.269, 0.938, 2.621], [13.159, 2.161, 3.206], [9.212, 2.666, 11.841], [14.03, 3.242, 12.141], [7.228, 7.044, 0.361], [3.375, 11.283, 2.423], [4.472, 10.886, 5.76], [2.671, 9.413, 11.936], [4.01, 2.616, 9.06], [0.653, 10.925, 7.297], [2.46, 13.765, 1.279], [2.956, 3.867, 2.193], [5.895, 14.268, 11.728], [0.609, 6.037, 8.87]], "Te": [[12.621, 4.31, 9.358], [2.42, 13.365, 7.393], [6.35, 8.135, 7.159], [11.044, 11.648, 12.936], [9.75, 6.128, 6.55], [7.931, 0.79, 13.633], [4.888, 1.048, 5.206], [9.184, 7.873, 12.563], [3.9, 6.281, 1.018], [3.685, 2.23, 11.819], [3.025, 9.309, 7.813], [8.018, 2.301, 6.161], [13.144, 7.278, 3.546], [7.673, 11.955, 10.784], [5.715, 9.329, 13.476], [6.233, 4.639, 13.274], [1.101, 10.463, 4.317], [0.297, 0.794, 9.511], [0.143, 11.189, 10.421], [10.387, 1.355, 9.578], [0.581, 14.228, 3.753], [13.695, 4.1, 5.343], [4.423, 6.38, 10.032], [11.167, 14.286, 5.819], [3.749, 5.25, 6.114], [11.274, 13.798, 1.877], [1.728, 9.831, 0.471], [5.987, 0.506, 8.912], [4.235, 1.726, 0.853], [0.103, 0.179, 13.999], [11.144, 3.891, 13.541], [0.626, 7.065, 11.536], [10.546, 3.623, 3.331], [4.98, 8.91, 3.649], [11.202, 10.497, 4.777], [7.374, 11.959, 6.144], [10.587, 8.709, 1.391], [3.842, 12.578, 12.773], [6.261, 12.414, 2.31], [0.238, 3.857, 1.205], [6.525, 5.117, 3.726], [13.57, 8.005, 7.269]]}}, "electronic_dielectric_constant": null, "notes_on_the_results": {"why_null": "Values of youngs_modulus_gpa, bulk_modulus_gpa and shear_modulus_gpa that aren't known to be sound are left out."}, "run_times": ["melt and quench on a learned NEP in LAMMPS, and an anneal on PET-MAD-S 1.6, 6 runs (97 to 103 atoms): 791 to 847 s each on 4 vCPUs (Intel Xeon).", "r²SCAN+rVV10 relaxation in our DFT code, 6 runs (97 to 103 atoms): 145 to 510 s each on 8 vCPUs (AMD EPYC, Intel Xeon).", "r²SCAN optical spectrum and HSE06 levels in our DFT code, 6 runs (97 to 103 atoms): 96 to 199 s each on 16 vCPUs (AMD EPYC, Intel Xeon)."]}